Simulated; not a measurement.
{"formula": "Y2Ni4ZnGe3", "space_group": "P-4m2", "property": "Bader charges", "method": {"name": "r²SCAN, with Bader's analysis of the density", "program": "our DFT code", "known_error": "In our tests on over 100 crystals, our DFT code's and VASP's mean charges of an element differed by 0.01 e in the median, and by about 0.3 e at most, in perchlorates, where our DFT code's match a calculation with all the electrons."}, "notes": ["Sites are numbered by element in the order of the structure's list, and are given only where an element's atoms differ by 0.05 e or more.", "A Bader charge is not an oxidation state: in a salt it's usually smaller, and in an alloy it also counts how the atoms share the space.", "Our own script averages the atoms' charges, and gives any maximum of the density on a bond between two like atoms of a non-metal or metalloid to those atoms.", "Electrons between the atoms, as in an electride, count as an atom's unless the density has a maximum there."], "structure": {"cell": {"a": 4.027, "c": 9.683}, "sites": [["Y", "2g", 0, 0.5, 0.2496], ["Ni", "1a", 0, 0, 0], ["Ni", "1b", 0.5, 0.5, 0], ["Ni", "2g", 0, 0.5, 0.6314], ["Zn", "1c", 0.5, 0.5, 0.5], ["Ge", "1d", 0, 0, 0.5], ["Ge", "2g", 0, 0.5, 0.8698]], "relaxed_in": "r²SCAN", "starting_structure": "a calculated one from the Alexandria database"}, "values": {"mean_charges_e": {"Y": 1.76, "Ni": -0.53, "Zn": -0.01, "Ge": -0.47}, "charges_of_unlike_sites_e": {"Ni1": -0.36, "Ni2": -0.36, "Ni3": -0.69, "Ge1": -0.43, "Ge2": -0.48}, "mean_basin_volumes_Å3": {"Y": 14.9, "Ni": 14.8, "Zn": 14.1, "Ge": 17.9}}, "ground_state": {"method": "r²SCAN", "program": "our DFT code", "energy_above_hull_meV_per_atom": 0, "magnetic_order": "none"}, "run_times": {"this_property": ["Our DFT code, r²SCAN single point with Bader charges (10 atoms, 576 k-points): 75 s on 4 vCPUs (AMD EPYC)."]}}